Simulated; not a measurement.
{"formula": "ScTaO4", "space_group": "P2/c", "property": "point defect", "of": {"defect": "interstitial Ta"}, "method": {"name": "HSE06 supercell at one k-point, with the atoms relaxed from where r²SCAN left them after a search in PBEsol, and corrected for its size, with r²SCAN's changes of energy in a larger supercell of 240 atoms", "program": "VASP 6.6.1, with our DFT code for the band gap and the permittivities, and pydefect 0.10.1 for the correction", "known_error": "This sort of defect wasn't checked systematically, but donors' levels deeper than 0.1 eV were 0.3 eV from measured ones on average, and anion vacancies' 0.5 eV; those tests had no larger supercell and no relaxation in the hybrid."}, "notes": ["Charges from +5 to −3 were calculated, in a supercell of 96 atoms whose images lie 11.2 Å apart. There, at one mean-value k-point, away from Γ, VASP relaxed 51 defect structures with PBEsol, and then, with r²SCAN, the best at each charge that the defect held. A relaxation stops, often at its first step in the second functional, once it is predicted to gain under 4 meV more in the first or 8 meV in the second, and that gain is counted. One that runs out of steps may have up to 50 meV left. The size correction (after Kumagai and Oba) uses a static permittivity of 19 to 28 by axis.", "The remaining notes are on the crystal's structure and ground state.", "In a wide-gap oxide of Ti, V, Nb, Ta, Mo or W, the gap in r²SCAN is typically 0 to 15% below the measured edge of absorption, by our tests."], "caution": "Some of these results are doubtful; see the notes after them.", "structure": {"cell": {"a": 4.806, "b": 5.69, "c": 5.111, "beta": 91.41}, "sites": [["Sc", "2e", 0, 0.177, 0.25], ["Ta", "2f", 0.5, 0.6777, 0.25], ["O", "4g", 0.2358, 0.1159, 0.5944], ["O", "4g", 0.2824, 0.3932, 0.0646]], "relaxed_in": "r²SCAN", "starting_structure": "a calculated one from the Materials Project"}, "values": {"host_band_gap_eV": 5.82, "stable_charges": [5, 3, 2, 1, 0, -1, -2, -3], "further_charges_may_be_stable": true, "transition_levels": [{"charges": "+5/+3", "above_valence_band_eV": 3.31, "below_conduction_band_eV": 2.51}, {"charges": "+3/+2", "above_valence_band_eV": 3.89, "below_conduction_band_eV": 1.94}, {"charges": "+2/+1", "above_valence_band_eV": 4.01, "below_conduction_band_eV": 1.81}, {"charges": "+1/0", "above_valence_band_eV": 4.63, "below_conduction_band_eV": 1.2}, {"charges": "0/-1", "above_valence_band_eV": 4.8, "below_conduction_band_eV": 1.02}, {"charges": "-1/-2", "above_valence_band_eV": 5.27, "below_conduction_band_eV": 0.56}, {"charges": "-2/-3", "above_valence_band_eV": 5.37, "below_conduction_band_eV": 0.45}]}, "ground_state": {"method": "r²SCAN", "program": "our DFT code", "energy_above_hull_meV_per_atom": 0, "magnetic_order": "none"}, "notes_on_the_results": {"notes": ["VASP then relaxed the perfect cell and nine of the defect's structures in HSE06, on the same lattice. The perfect cell's atoms moved by up to 0.01 Å, which gained 0.06 eV, and the defect's structures were given the same moves beforehand. The valence-band top is the perfect cell's highest level, moved by r²SCAN's step from its k-point to the true top. The gap of 5.82 eV is HSE06's by our DFT code on r²SCAN's structure, plus the 0.02 eV by which relaxing widened it at the cell's k-point. These values leave out spin–orbit coupling, which hardly changes the ground state's gap.", "With r²SCAN, VASP also relaxed the states that are stable or nearly so in a larger supercell, of 240 atoms whose images lie 15.4 Å apart, and corrected them likewise. That changed their energies by +0.20 eV at +5, +0.06 eV at +4, +0.01 eV at +3, −0.03 eV at +2, −0.06 eV at +1, −0.08 eV at 0, −0.12 eV at −1, −0.04 eV at −2 and −0.06 eV at −3. HSE06 wasn't run in that cell, and its energies at those charges are given the same changes.", "As the Fermi level rises through the gap, the defect's charge goes from +5 to +3, then +2, then +1, then 0, then −1, then −2, then −3. (+5/+3) lies 3.31 eV above the valence-band top and 2.51 eV below the conduction-band bottom. It takes more than one electron at once, but there the charge +4 lies 0.07 eV higher, so near that a negative U isn't shown. (+3/+2) lies 3.89 eV above the valence-band top and 1.94 eV below the conduction-band bottom. (+2/+1) lies 4.01 eV above the valence-band top and 1.81 eV below the conduction-band bottom. (+1/0) lies 4.63 eV above the valence-band top and 1.20 eV below the conduction-band bottom. (0/−1) lies 4.80 eV above the valence-band top and 1.02 eV below the conduction-band bottom. (−1/−2) lies 5.27 eV above the valence-band top and 0.56 eV below the conduction-band bottom. (−2/−3) lies 5.37 eV above the valence-band top and 0.45 eV below the conduction-band bottom.", "Counting from the valence-band top, the study from r²SCAN's energies, in HSE06's gap of 5.80 eV on r²SCAN's structure, has (+5/+4) at 3.36 eV; (+4/+3) at 3.38 eV; (+3/+2) at 3.84 eV; (+2/+1) at 3.96 eV; (+1/0) at 4.48 eV; (0/−1) at 4.69 eV; (−1/−2) at 5.24 eV; (−2/−3) at 5.35 eV.", "At a charge of +3, it has 6 O at 1.99 to 2.09 Å. At a charge of +2, with one unpaired electron and 81% of the atoms' spin on two Ta, it has 6 O at 2.00 to 2.11 Å. At a charge of +1, it has 6 O at 2.01 to 2.18 Å. At a charge of +5, it has 6 O at 1.90 to 2.13 Å, and one Sc atom has moved 2.4 Å away from it. At a charge of 0, with one unpaired electron and 80% of the atoms' spin on three Ta, it has 6 O at 2.10 to 2.14 Å.", "The defect's own relaxation in HSE06 gained 0.02 eV at +5, 0.03 eV at +4, 0.03 eV at +3, 0.03 eV at +2, 0.03 eV at +1, 0.02 eV at 0, 0.02 eV at −1, 0.03 eV at −2 and 0.05 eV at −3.", "The following capture's numbers are only for information, and aren't settled, since one of its two states isn't counted as stable. At a charge of +3 the defect can capture a hole from the valence-band top, which frees 3.24 eV. The atoms then rearrange, by 51.4 amu^½ Å in mass-weighted distance, and give 0.96 eV to phonons, so the emission peaks at 2.28 eV. Of that relaxation, 0.56 eV is the correction for the cell's size, mostly for the ions' polarisation beyond it. The motion and its forces are only those within the cell. An atom moves by 1.5 Å or more, so that distance is too long if a like site lies nearer. By the forces that set off that motion, the phonons' mean energy is 92 meV, and so the Huang–Rhys factor is 10. That makes the band 0.70 eV wide at half its height in the cold, and 0.72 eV at 300 K. The two states' parabolas cross 1.4 eV up, which is the classical barrier to capture without light. Any error in HSE06's gap passes into these energies. This capture is at the level (+4/+3), 3.24 eV above the valence-band top and 2.58 eV below the conduction-band bottom. That isn't among the levels above, since the state at a charge of +4 misses being stable by 0.07 eV where it comes nearest. In that state, with one unpaired electron and 61% of the atoms' spin on one Ta, it has 6 O at 1.97 to 2.19 Å, and one Sc atom has moved 2.3 Å away from it.", "Where Ta has a partly filled d or f shell, its levels are less sure, since its starting structures and spins are r²SCAN's, and a hybrid too can misplace such a shell. At a charge of +5 the correction for the cell's size is 2.5 eV. It takes the charge as a point, and hasn't been tested here at so high a charge, so what rests on that state is less sure than usual.", "Each charge's spin was chosen in PBEsol, at a k-point that splits degenerate levels, so a higher one may be the true one. Only its likeliest places were calculated, so a lower one may have been missed. At a charge of +5 it has pushed one Sc so far that it may have taken that atom's site, and left that atom as the interstitial. The two may then cost less apart. Only the nearest neighbours are listed, so longer bonds may be left out.", "The charges +2, 0 and −2 are stable by 0.08 eV at most, which is within this method's error, so they may not all be stable. In the study in r²SCAN, the last electron at a charge of −3 is bound hardly more deeply, if at all, than one that traps itself in the perfect crystal, which gains 0.41 eV with its self-interaction avoided. So it may belong or pass to the host, and that charge may not be stable. In such a compound of Ta, HSE06's gap may be too wide as well as too narrow, and the levels' depths err with it.", "The remaining notes are on the crystal's structure and ground state.", "Learned potentials relaxed some other structures of this formula and put them higher, and DFT didn't calculate them, so one may still be lower."]}, "run_times": {"this_property": ["Our DFT code, r²SCAN single point (12 atoms, 72 k-points): 14 s on 4 vCPUs (AMD EPYC 7R43).", "Our DFT code, HSE06 single point with band energies (12 atoms, 40 k-points, bands at 13 k-points): 68 s on 16 vCPUs (AMD EPYC).", "Our DFT code, r²SCAN single point with band energies (12 atoms, 144 k-points, bands at 4 k-points): 10 s on 4 vCPUs (AMD EPYC).", "Our DFT code, r²SCAN DFPT Γ-point phonons, permittivity and Born charges with their ground state (12 atoms, 72 k-points, further k-points of its own for the field's response): 18 s on 16 vCPUs (AMD EPYC).", "pydefect, finite-size charge corrections, 74 runs: 2 to 6 s each on 4 vCPUs, summing to 3.0 min.", "Its runs, timed or not, include those on the perfect crystal, and the semilocal search for the defect's structures."]}}